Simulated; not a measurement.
{"property": "formation energy and charge levels of a defect in a 2D semiconductor or insulator", "host": "monolayer SnSe (puckered)", "formula": "SnSe", "defect": "an adatom of Cu", "symbol": "Cu_ad", "series": ["Adatoms on monolayer SnSe, with what is put in changing", "Monolayers with Cu as an adatom, with the host changing"], "method": "Plane-wave PAW DFT in our DFT code, on a free-standing monolayer that repeats only in its plane, with no symmetry and no vibrations. r²SCAN+rVV10 made 91 rough relaxations in a cell of 48 sites at one k-point, from different sites, remade bonds, random moves and net spins, and from the lowest neutral shapes among 120 relaxations in a learned potential. The search had no starts from the learned potential PET-MAD. In 3,051 other cases its starts gave a neutral form over 0.1 eV (4% of a typical gap) below the other first starts' in 1.0%, and such a form of another defect in 2.4%. That test covered only neutral states. r²SCAN+rVV10 relaxed the lowest few at each charge in the main cell of 100 sites at Γ, and HSE06, which has no dispersion here, relaxed the lowest few of those, and each charge's shape at the next. r²SCAN+rVV10 also tried HSE06's lowest. rev-vdW-DF2 relaxed only r²SCAN+rVV10's lowest, or failing that HSE06's. Each of these three functionals has its own lattice, which is held. Forces were brought under 0.025 eV/Å. The charges from −2 to +2 were tried. The screened hybrid is a single point on HSE06's structure. It is r²SCAN with a share of exact exchange that follows the sheet's calculated screening, from 7% at short range to 100% at long range. Spin–orbit coupling is only in the values that name it, which are single points with any moment along the normal. Each listed charge's lowest state in the main cell was tested by our DFT code's search for lower electronic states. A charged cell is corrected to a lone defect by our own form of the dielectric-slab correction (after Komsa and others, Phys. Rev. X 4, 031044), with r²SCAN+rVV10's static polarisabilities and the far atoms' potentials.", "lab_check_and_known_error": "This kind missed its lab check for levels, sites and ionisation energies, and passed it for the type of doping. The levels were measured by tunnelling in Mo and W dichalcogenides on substrates, while these sheets are free, and are themselves uncertain by 0.1 to 0.35 eV. With spin–orbit shifts added, HSE06's one-electron levels missed 21 measured depths by 0.30 eV on average (14% of the gap, against a mark of 10%), mostly by being shallower, and ordered 87% of clearly different pairs rightly. Its charge transition levels missed 12 by 0.29 eV (15%), the screened hybrid's by 0.27 (14%), and both ordered only 55% rightly. HSE06 had the measured type of doping in 24 of 26 cases, and the site, shape or spin in 10 of 14, some of them measured on thicker crystals, and two hosts' ionisation energies missed by 3% on average. Before doubtful measurements were set aside those were 25 of 29, 10 of 15 and, for three hosts, 6%. No formation energy was checked against a measurement. In r²SCAN+rVV10, and mostly in Mo and W dichalcogenides, a cell about twice as large moved formation energies and levels by 0.02 eV on average (under 1% of the mean energy or gap), though a shallow carrier's can move by 0.2. In that functional VASP repeated 49 formation energies to 0.02 eV on average (0.7% of their mean size), and 99 levels to under 0.01 eV (0.3% of the gap). In 59 cases from across this kind, a search with three times the starts found an HSE06 state that was over 0.1 eV lower (4% of a typical gap) at 10 of 195 charges, by up to 0.85 eV, though at none in a Mo or W dichalcogenide.", "definitions": "A defect counts as named while its guests stay near their sites and no other atom leaves its own by most of a bond. Other defects of the same atoms, such as swaps, weren't searched in full. Charge transition levels are thermodynamic, between the lowest shapes and spins found at each charge, and include the weakly screened energy of charging a sheet in vacuum. Of the band gaps, only the screened hybrid's and G₀W₀'s have that energy too, so a level just beyond another method's edge (a negative depth) can be inside a free sheet's gap. The screened hybrid's depths can be a few tenths of an eV too large, as its gap is mostly wider than G₀W₀'s and lacks spin–orbit coupling. A substrate or a dielectric would narrow the gap, and make donors and acceptors shallower. A carrier spreads over the cell if its mean weight on the outer half of the atoms is over 60% of that on all. A charge that is only such a carrier isn't counted, and a method that doesn't hold a charge has no value for its levels. A defect that is positive at mid-gap acts as a donor, and one that is negative as an acceptor, while a neutral one may still be a deep trap. There two charges are given where a level lies within 0.1 eV, and a neutral defect's spread carrier counts as given up. The screening length is 2π times the in-plane polarisability. One-electron levels are Kohn–Sham eigenvalues above that method's valence band, aligned by the far atoms with no charge correction. They're among the ten bands on either side of the last filled one, less those that spread over the cell. Without spin or spin–orbit coupling each holds two electrons. HSE06's solid reservoirs have r²SCAN+rVV10's cells, which are scaled to its own minimum unless they hold layers, chains or molecules. In a limit that is rich in one of the host's elements, the monolayer sets the other's, and no further compound is considered. A method in which the monolayer is unstable against its elements has no such limits. Heights count from the bent sheet, and nearest atoms are in Å from the defect's middle, with z along the normal. Moments are Hirshfeld's. A small v is a vacancy.", "notes": ["In HSE06 and r²SCAN+rVV10 neutral Cu_ad is metastable, since the same atoms are lower as another defect, which is described at the end. No barrier between them was calculated, and no other neutral value is of that form.", "Cu_ad(-1) bends or strains the whole cell, so its energy depends on the cell's size.", "Cu_ad(-1) ended with another shape in rev-vdW-DF2 than it started with.", "At the charge +2, r²SCAN+rVV10 didn't hold a further hole at the defect.", "At the charge -2, HSE06 didn't hold a further electron at the defect."], "host_values": {"lattice_constants_Å": {"HSE06": [4.196, 4.51], "r²SCAN+rVV10": [4.168, 4.492], "rev-vdW-DF2": [4.267, 4.393]}, "bonds_in_HSE06_Å": {"Sn–Se": [2.69, 2.82]}, "band_gap_eV": {"HSE06": 1.6, "screened hybrid": 2.19, "r²SCAN+rVV10": 1.39, "rev-vdW-DF2": 1.01, "r²SCAN+rVV10 with spin–orbit coupling": 1.3, "G₀W₀ from r²SCAN, on HSE06's structure": 2.22}, "valence_band_from_the_vacuum_eV": {"HSE06": -4.77, "screened hybrid": -5.08, "r²SCAN+rVV10": -4.65, "rev-vdW-DF2": -4.53, "r²SCAN+rVV10 with spin–orbit coupling": -4.64}, "static_screening_length_in_r²SCAN+rVV10_Å": 116.7, "carriers_trapped_by_the_perfect_sheet": {"about": "In the same cells and methods, the sheet with no defect was searched for a pair of holes or of electrons that traps itself, from joined atoms and broken bonds, and in HSE06 for a single carrier, from a few distortions. A positive depth means that they are lower trapped than in the band, and a negative one that the state is metastable. No barrier to trapping was calculated, and none of this was checked against a measurement.", "states": [{"carriers": "two electrons", "structure_in_HSE06": "Of the host's atoms, these have drawn together: Se–Sn from 3.37 to 2.87 Å, Se–Sn from 3.37 to 2.95 Å and Sn–Sn from 4.20 to 3.13 Å. Of the host's atoms, these have drawn apart: Se–Sn from 2.82 to 3.43 Å (×2). The sheet bends by 0.4 Å across the cell.", "transition": "(0/-2)", "below_the_conduction_band_eV": {"HSE06": -0.22, "screened hybrid": 0.1, "r²SCAN+rVV10": -0.31}}]}, "formation_energy_eV_per_formula_unit": {"HSE06": -0.79, "r²SCAN+rVV10": -0.65, "rev-vdW-DF2": -0.69}}, "formation_energy_when_neutral_eV": {"caution": "Some of these results are doubtful; see the notes after them.", "from fcc Cu": {"HSE06": 1.53, "r²SCAN+rVV10": 1.84, "rev-vdW-DF2": 1.58}, "notes_on_the_results": {"caution": ["A carrier spreads over the cell, so this value depends on the cell's size. In r²SCAN+rVV10 it moves by +0.20 eV from Γ to the zone's boundary. At the charge 0 the same atoms were 0.1 eV lower as another defect, in HSE06, which isn't counted."]}}, "energy_released_as_the_free_neutral_atom_joins_the_sheet_eV": {"HSE06": 1.54, "r²SCAN+rVV10": 2.29, "rev-vdW-DF2": 2.02}, "charge_with_the_Fermi_level_at_mid_gap": {"HSE06": "+1", "screened hybrid": "+1", "r²SCAN+rVV10": "+1", "rev-vdW-DF2": "+1"}, "charges_stable_within_the_gap": {"HSE06": [1, -1], "screened hybrid": [1, -1]}, "charge_transition_levels": [{"transition": "(+1/0)", "caution": "Some of these results are doubtful; see the notes after them.", "from_the_vacuum_eV": {"HSE06": -3.49, "screened hybrid": -3.44, "r²SCAN+rVV10": -3.56, "rev-vdW-DF2": -3.71, "r²SCAN+rVV10 with spin–orbit coupling": -3.6}, "above_the_valence_band_eV": {"HSE06": 1.28, "screened hybrid": 1.64, "r²SCAN+rVV10": 1.09, "rev-vdW-DF2": 0.82, "r²SCAN+rVV10 with spin–orbit coupling": 1.04}, "below_the_conduction_band_eV": {"HSE06": 0.32, "screened hybrid": 0.55, "r²SCAN+rVV10": 0.3, "rev-vdW-DF2": 0.19, "r²SCAN+rVV10 with spin–orbit coupling": 0.26}, "notes_on_the_results": {"caution": ["A carrier spreads over the cell, so this is a shallow, band-like level whose depth is mostly set by the cell's size, above all in the screened hybrid. In r²SCAN+rVV10 it moves by +0.21 eV from Γ to the zone's boundary. At the charge 0 the same atoms were 0.1 eV lower as another defect, in HSE06, which isn't counted. In HSE06 the charge 0 is never the lowest (negative U)."]}}, {"transition": "(0/-1)", "caution": "Some of these results are doubtful; see the notes after them.", "from_the_vacuum_eV": {"HSE06": -3.52, "screened hybrid": -3.75, "r²SCAN+rVV10": -3.54, "rev-vdW-DF2": -3.39, "r²SCAN+rVV10 with spin–orbit coupling": -3.54}, "above_the_valence_band_eV": {"HSE06": 1.25, "screened hybrid": 1.33, "r²SCAN+rVV10": 1.11, "rev-vdW-DF2": 1.15, "r²SCAN+rVV10 with spin–orbit coupling": 1.1}, "below_the_conduction_band_eV": {"HSE06": 0.35, "screened hybrid": 0.86, "r²SCAN+rVV10": 0.27, "rev-vdW-DF2": -0.14, "r²SCAN+rVV10 with spin–orbit coupling": 0.2}, "notes_on_the_results": {"caution": ["A carrier spreads over the cell at one of the two charges, so this value depends on the cell's size. In r²SCAN+rVV10 it moves by -0.17 eV from Γ to the zone's boundary. At the charge 0 the same atoms were 0.1 eV lower as another defect, in HSE06, which isn't counted. In HSE06 the charge 0 is never the lowest (negative U)."]}}, {"transition": "(+1/-1)", "from_the_vacuum_eV": {"HSE06": -3.51, "screened hybrid": -3.6, "r²SCAN+rVV10": -3.55, "rev-vdW-DF2": -3.55, "r²SCAN+rVV10 with spin–orbit coupling": -3.57}, "above_the_valence_band_eV": {"HSE06": 1.27, "screened hybrid": 1.48, "r²SCAN+rVV10": 1.1, "rev-vdW-DF2": 0.99, "r²SCAN+rVV10 with spin–orbit coupling": 1.07}, "below_the_conduction_band_eV": {"HSE06": 0.33, "screened hybrid": 0.71, "r²SCAN+rVV10": 0.29, "rev-vdW-DF2": 0.03, "r²SCAN+rVV10 with spin–orbit coupling": 0.23}}], "agreement_of_the_methods": "HSE06, r²SCAN+rVV10 and rev-vdW-DF2 agree on the sign of the formation energy from the elements, and span 0.31 eV, or 17% of the largest. HSE06, screened hybrid, r²SCAN+rVV10 and rev-vdW-DF2 agree on its charge at mid-gap. From the vacuum, the 4 functionals' (+1/0) levels span 0.27 eV, or 17% of HSE06's gap. From the vacuum, the 4 functionals' (0/-1) levels span 0.36 eV, or 22% of HSE06's gap. From the vacuum, the 4 functionals' (+1/-1) levels span 0.09 eV, or 6% of HSE06's gap.", "states": [{"charge": 1, "method": "HSE06", "net_spin_μB": 0, "structure": "One Cu lies 0.20 Å beyond the sheet's outer plane of atoms, bridging two atoms, with 2 Se at 2.32 Å and 2 Sn at 2.74 Å. Of the host's atoms, these have drawn together: Se–Sn from 3.37 to 2.87 Å and Se–Sn from 3.37 to 2.88 Å. Of the host's atoms, these have drawn apart: Se–Sn from 2.82 to 3.53 Å and Se–Sn from 2.82 to 3.54 Å.", "Bader_charges_e": ["Cu +0.25"], "one_electron_levels_in_the_gap_eV": {"HSE06": [], "r²SCAN+rVV10 with spin–orbit coupling": []}, "charge_correction_eV": 0.44, "nearest_atoms": ["Cu 0.00 0.00 1.72", "Se 2.29 0.04 1.42", "Se -2.30 0.04 1.42", "Sn 0.00 2.73 1.49", "Sn 0.00 -2.73 1.49", "Se 0.00 -2.18 -1.13", "Sn 2.12 -0.29 -1.26", "Sn -2.13 -0.29 -1.26", "Se 0.00 2.43 -1.15"]}, {"charge": 0, "method": "HSE06", "net_spin_μB": 1, "structure": "One Cu lies 0.15 Å beyond the sheet's outer plane of atoms, bridging two atoms, with 2 Se at 2.31 Å and 2 Sn at 2.72 and 2.76 Å. Of the host's atoms, these have drawn together: Se–Sn from 3.37 to 2.87 Å (×2). Of the host's atoms, these have drawn apart: Se–Sn from 2.82 to 3.57 Å and Se–Sn from 2.82 to 3.58 Å. The sheet bends by 0.1 Å across the cell.", "largest_moments_μB": ["Sn 0.08"], "Bader_charges_e": ["Cu +0.25"], "electrons_spread_over_the_cell": 1, "one_electron_levels_in_the_gap_eV": {"HSE06": [], "r²SCAN+rVV10 with spin–orbit coupling": []}, "nearest_atoms": ["Cu 0.00 0.00 1.71", "Se 2.30 -0.02 1.46", "Se -2.30 -0.02 1.46", "Sn 0.00 2.72 1.52", "Sn 0.00 -2.75 1.50", "Se 0.00 -2.18 -1.12", "Sn 2.13 -0.30 -1.22", "Sn -2.13 -0.30 -1.22", "Se 0.00 2.43 -1.12"], "next_states_found": [{"higher_by_eV": {"HSE06": 0.05}, "net_spin_μB": 1, "structure": "One Cu lies 0.15 Å beyond the sheet's outer plane of atoms, bridging two atoms, with 2 Se at 2.30 and 2.32 Å and 2 Sn at 2.79 Å. Of the host's atoms, these have drawn together: Se–Sn from 3.37 to 2.83 Å. Of the host's atoms, these have drawn apart: Se–Sn from 2.82 to 3.31 Å and Se–Sn from 2.82 to 4.05 Å. The sheet bends by 0.3 Å across the cell."}, {"higher_by_eV": {"HSE06": 0.17}, "net_spin_μB": 1, "structure": "One Cu lies 1.04 Å beyond the sheet's outer plane of atoms, with 1 Se at 2.32 Å and 2 Sn at 2.62 Å. The sheet bends by 0.2 Å across the cell."}]}, {"charge": -1, "method": "HSE06", "net_spin_μB": 0, "structure": "One Cu lies 0.76 Å beyond the sheet's outer plane of atoms, with 1 Se at 2.30 Å and 2 Sn at 2.56 Å. Of the host's atoms, these have drawn together: Se–Sn from 3.37 to 2.96 Å (×2). Of the host's atoms, these have drawn apart: Se–Sn from 2.82 to 3.30 Å and Se–Sn from 2.82 to 3.31 Å. The sheet bends by 0.7 Å across the cell.", "Bader_charges_e": ["Cu -0.09"], "one_electron_levels_in_the_gap_eV": {"HSE06": ["0.36: filled, 51% on Sn, 33% on Se, 16% on Cu"], "r²SCAN+rVV10 with spin–orbit coupling": ["0.32 (×2): filled"]}, "charge_correction_eV": 0.42, "nearest_atoms": ["Cu 0.00 0.00 2.78", "Se 0.00 1.92 1.51", "Sn -1.78 -1.81 2.44", "Sn 1.78 -1.81 2.43", "Se -1.98 -1.10 -0.19", "Sn 0.00 0.68 -0.90", "Se 1.98 -1.10 -0.20", "Se 0.01 -3.76 1.82"], "next_states_found": [{"higher_by_eV": {"HSE06": 0.0}, "net_spin_μB": 0, "structure": "One Sn lies 0.40 Å outwards and 1.17 Å sideways from a site of Sn, with 1 Cu at 2.73 Å, 2 Se at 2.74 and 2.86 Å and 1 Sn at 2.94 Å. From it, that site's other neighbours are 2 Se at 3.25 and 4.34 Å. One Cu lies 0.15 Å beyond the sheet's outer plane of atoms, bridging two atoms, with 2 Se at 2.31 and 2.33 Å and 2 Sn at 2.73 and 2.94 Å. Of the host's atoms, these have drawn together: Se–Sn from 3.37 to 2.94 Å. Of the host's atoms, these have drawn apart: Se–Sn from 2.82 to 3.50 Å. The sheet bends by 0.5 Å across the cell."}]}], "lowest_neutral_shapes_of_the_search": [{"method": "r²SCAN+rVV10, roughly, in the small cell", "above_the_lowest_eV": 0.0, "net_spin_μB": 1, "structure": "One Cu lies 0.11 Å beyond the sheet's outer plane of atoms, bridging two atoms, with 2 Se at 2.28 and 2.30 Å and 2 Sn at 2.70 Å. Of the host's atoms, these have drawn together: Se–Sn from 3.36 to 2.84 Å. Of the host's atoms, these have drawn apart: Se–Sn from 2.81 to 3.27 Å and Se–Sn from 2.81 to 3.90 Å."}, {"method": "r²SCAN+rVV10, roughly, in the small cell", "above_the_lowest_eV": 0.04, "net_spin_μB": 1, "structure": "One Cu lies 0.08 Å beyond the sheet's outer plane of atoms, bridging two atoms, with 2 Se at 2.29 Å and 2 Sn at 2.65 and 2.71 Å. Of the host's atoms, these have drawn together: Se–Sn from 3.36 to 2.81 Å and Se–Sn from 3.36 to 2.93 Å. Of the host's atoms, these have drawn apart: Se–Sn from 2.81 to 3.54 Å and Se–Sn from 2.81 to 3.60 Å."}, {"method": "r²SCAN+rVV10, roughly, in the small cell", "above_the_lowest_eV": 0.19, "net_spin_μB": 1, "structure": "One Cu lies 1.09 Å beyond the sheet's outer plane of atoms, with 1 Se at 2.30 Å and 2 Sn at 2.59 Å."}, {"method": "r²SCAN+rVV10, roughly, in the small cell", "above_the_lowest_eV": 0.26, "net_spin_μB": 1, "structure": "One Cu lies 0.30 Å beyond the sheet's outer plane of atoms, with 2 Se at 2.29 Å and 2 Sn at 2.54 and 2.89 Å. Of the host's atoms, these have drawn together: Se–Sn from 3.36 to 2.84 Å, Se–Sn from 3.36 to 2.86 Å, Se–Sn from 3.36 to 2.91 Å and Sn–Sn from 4.23 to 3.15 Å. Of the host's atoms, these have drawn apart: Se–Sn from 2.81 to 3.44 Å and Se–Sn from 2.81 to 3.81 Å. The sheet bends by 0.3 Å across the cell."}], "the_same_neutral_atoms_as_another_defect": {"lower_by_eV": {"HSE06": 0.1, "r²SCAN+rVV10": 0.14}, "method": "HSE06", "net_spin_μB": 1, "structure": "One Sn lies 0.31 Å outwards and 1.11 Å sideways from a site of Sn, with 1 Cu at 2.61 Å, 3 Se at 2.80, 2.83 and 2.95 Å and 1 Sn at 3.20 Å. From it, that site's other neighbours are 1 Se at 3.95 Å. One Cu lies 1.08 Å from the sheet's middle plane, in a hollow, with 3 Se at 2.38, 2.40 and 2.59 Å and 3 Sn at 2.61, 2.98 and 3.12 Å. The sheet bends by 0.3 Å across the cell."}, "run_times": ["r²SCAN+rVV10 single point in our DFT code (48 atoms): 23 s on 4 vCPUs (AMD EPYC).", "r²SCAN+rVV10 rough relaxations of the search, up to eight in turn, in our DFT code, 15 runs (49 atoms): 156 to 6,040 s each on 4 vCPUs (AMD EPYC 9755).", "relaxations with a learned potential, and not DFT (49 atoms): 6 s on one shared H100.", "r²SCAN+rVV10 single point in our DFT code, 5 runs (100 to 101 atoms): 43 to 176 s each on 16 vCPUs (AMD EPYC, AMD EPYC 9755, Intel Xeon 6975P-C).", "r²SCAN+rVV10 relaxation in our DFT code, 10 runs (101 atoms): 198 to 510 s each on 16 vCPUs (AMD EPYC 9755).", "HSE06 single point in our DFT code (100 atoms): 12 s on one H200.", "HSE06 relaxation in our DFT code, 12 runs (101 atoms): 14 to 28 s each on one H100.", "r²SCAN+rVV10 rough relaxations of the search, up to eight in turn, in our DFT code, 2 runs (49 atoms): 893 to 1,287 s each on 16 vCPUs (AMD EPYC 9755).", "r²SCAN+rVV10 rough relaxations of the search, up to eight in turn, in our DFT code, in which at least one calculation stopped for want of memory (49 atoms): 8,017 s on 4 vCPUs (AMD EPYC 9755).", "r²SCAN+rVV10 search for a lower electronic state in our DFT code, 6 runs (101 atoms): 293 to 814 s each on 16 vCPUs (AMD EPYC 9755, Intel Xeon 6975P-C, Intel Xeon Platinum 8488C).", "HSE06 search for a lower electronic state in our DFT code, 6 runs (101 atoms): 38 to 55 s each on one H100.", "screened hybrid single point in our DFT code (100 atoms): 36 s on one H200.", "screened hybrid single point with a search for a lower electronic state in our DFT code, 3 runs (101 atoms): 52 to 125 s each on one H100.", "rev-vdW-DF2 single point in our DFT code (100 atoms): 33 s on 16 vCPUs (AMD EPYC).", "rev-vdW-DF2 relaxation with a search for a lower electronic state in our DFT code, 3 runs (101 atoms): 185 to 492 s each on 16 vCPUs (AMD EPYC 9755).", "r²SCAN+rVV10 spin–orbit single point in our DFT code (100 atoms): 15 s on one H200.", "r²SCAN+rVV10 spin–orbit single point with a search for a lower electronic state in our DFT code, 3 runs (101 atoms): 20 to 34 s each on one H100."]}